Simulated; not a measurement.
{"formula": "C18H15IO", "space_group": "P2_1", "property": "Bader charges", "method": {"name": "r²SCAN+rVV10, with Bader's analysis of the density", "program": "our DFT code", "known_error": "In our tests on over 100 crystals, our DFT code's and VASP's mean charges of an element differed by 0.01 e in the median, and by about 0.3 e at most, in perchlorates, where our DFT code's match a calculation with all the electrons."}, "notes": ["Sites are numbered by element in the order of the structure's list, and are given only where an element's atoms differ by 0.05 e or more.", "A Bader charge is not an oxidation state: in a salt it's usually smaller, and in an alloy it also counts how the atoms share the space.", "Our own script averages the atoms' charges, and gives any maximum of the density on a bond between two like atoms of a non-metal or metalloid to those atoms.", "The values leave out spin–orbit coupling.", "The remaining notes are on the crystal's structure and ground state.", "In a crystal of molecules, the gap in r²SCAN+rVV10 was typically 35 to 45% narrower than by G₀W₀ in our tests."], "values": {"mean_charges_e": {"C": 0.01, "H": 0.06, "O": -1.06, "I": 0.04}, "charges_of_unlike_sites_e": {"C1": -0.03, "C2": -0.03, "C3": 0.0, "C4": -0.16, "C5": -0.04, "C6": 0.08, "C7": -0.25, "C8": -0.14, "C9": 0.61, "C10": 0.45, "C11": -0.04, "C12": -0.04, "C13": -0.05, "C14": -0.03, "C15": -0.04, "C16": -0.04, "C17": -0.04, "C18": -0.05, "H1": 0.05, "H2": 0.05, "H3": 0.06, "H4": 0.08, "H5": 0.07, "H6": 0.06, "H7": 0.02, "H8": 0.04, "H9": 0.07, "H10": 0.06, "H11": 0.08, "H12": 0.08, "H13": 0.06, "H14": 0.05, "H15": 0.05}, "mean_basin_volumes_Å3": {"C": 10.5, "H": 6.6, "O": 12.8, "I": 44.7}}, "structure": {"cell": {"a": 8.12, "b": 9.721, "c": 9.101, "beta": 101.74}, "sites": [["C", "2a", 0.0249, 0, 0.4435], ["C", "2a", 0.0394, 0.8817, 0.3619], ["C", "2a", 0.0442, 0.3031, 0.2411], ["C", "2a", 0.0578, 0.3809, 0.0988], ["C", "2a", 0.1596, 0.0448, 0.5532], ["C", "2a", 0.1899, 0.806, 0.3892], ["C", "2a", 0.2047, 0.6854, 0.3045], ["C", "2a", 0.2138, 0.5839, 0.2294], ["C", "2a", 0.2272, 0.4602, 0.1407], ["C", "2a", 0.2282, 0.2935, 0.3248], ["C", "2a", 0.3041, 0.4873, 0.0047], ["C", "2a", 0.3096, 0.971, 0.5808], ["C", "2a", 0.3204, 0.6197, 0.952], ["C", "2a", 0.3251, 0.8525, 0.4996], ["C", "2a", 0.3543, 0.3755, 0.9279], ["C", "2a", 0.382, 0.6407, 0.8218], ["C", "2a", 0.416, 0.3963, 0.7982], ["C", "2a", 0.4284, 0.5291, 0.7437], ["H", "2a", 0.0113, 0.702, 0.7869], ["H", "2a", 0.0321, 0.8582, 0.6928], ["H", "2a", 0.0652, 0.3475, 0.7242], ["H", "2a", 0.067, 0.3107, 0.0076], ["H", "2a", 0.0926, 0.5568, 0.578], ["H", "2a", 0.147, 0.1364, 0.6179], ["H", "2a", 0.2472, 0.3463, 0.4335], ["H", "2a", 0.273, 0.1879, 0.3415], ["H", "2a", 0.2852, 0.7072, 0.0128], ["H", "2a", 0.3468, 0.2723, 0.9709], ["H", "2a", 0.3946, 0.7446, 0.7828], ["H", "2a", 0.415, 1.004, 0.6669], ["H", "2a", 0.4416, 0.7946, 0.5217], ["H", "2a", 0.4569, 0.3087, 0.7407], ["H", "2a", 0.4759, 0.5447, 0.6418], ["O", "2a", 0.3283, 0.3582, 0.2309], ["I", "2a", 0.1595, 0.0034, 0.993]], "relaxed_in": "r²SCAN+rVV10", "starting_structure": "a measured one from the Crystallography Open Database"}, "ground_state": {"method": "r²SCAN+rVV10", "program": "our DFT code", "energy_above_hull_meV_per_atom": 234, "magnetic_order": "none"}, "run_times": {"this_property": ["Our DFT code, r²SCAN+rVV10 single point with Bader charges (70 atoms, 60 k-points): 70 s on 16 vCPUs (AMD EPYC)."]}}